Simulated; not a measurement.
{"formula": "Sr3Ag2Sb3", "space_group": "Cmcm", "property": "electric field gradients and quadrupole couplings", "method": {"name": "r²SCAN+rVV10", "program": "dft", "known_error": "In our tests on 74 crystals, 83 quadrupole couplings of various elements lay typically 10% from the measured ones, and within 25% four times in five, though small ones can be far off."}, "notes": ["The gradients are for atoms at rest. Vzz is the tensor's principal value of largest size. A coupling is the size of eQVzz/h, for the isotope's tabulated quadrupole moment Q (Stone, IAEA, INDC(NDS)-0833, 2021). A site's number counts its element's sites in the structure's order.", "Spin–orbit coupling is left out, which can move the gradients at and beside Sb. In our tests it moved some heavy elements' by next to nothing, and Bi's in Bi₂Se₃ by over half."], "caution": "Some of these results are doubtful; see the notes after them.", "values": {"sites": {"Sr1": {"Vzz_1e21_V_per_m2": -5.73, "asymmetry": 0.51, "isotope": "87Sr", "quadrupole_coupling_size_MHz": 42.3, "highest_NQR_line_MHz": 6.89}, "Sr2": {"Vzz_1e21_V_per_m2": -2.7, "asymmetry": 0.97, "isotope": "87Sr", "quadrupole_coupling_size_MHz": 19.9, "highest_NQR_line_MHz": 3.06}, "Ag": {"Vzz_1e21_V_per_m2": 4.53, "asymmetry": 0.33}, "Sb1": {"Vzz_1e21_V_per_m2": -16.1, "asymmetry": 0.42, "Vzz_axis": "along a", "isotope": "121Sb", "quadrupole_coupling_size_MHz": 212, "highest_NQR_line_MHz": 61.5}, "Sb2": {"Vzz_1e21_V_per_m2": 14.3, "asymmetry": 0.83, "Vzz_axis": "at 60° to its shortest bond (to Ag)", "isotope": "121Sb", "quadrupole_coupling_size_MHz": 187, "highest_NQR_line_MHz": 51.0}}}, "structure": {"cell": {"a": 4.745, "b": 12.107, "c": 16.162}, "sites": [["Sr", "4c", 0, 0.1488, 0.25], ["Sr", "8f", 0, 0.419, 0.1026], ["Ag", "8f", 0, 0.2736, 0.6007], ["Sb", "4c", 0, 0.8541, 0.25], ["Sb", "8f", 0, 0.1252, 0.0475]], "relaxed_in": "r²SCAN+rVV10", "starting_structure": "a calculated one from the Alexandria database"}, "ground_state": {"method": "r²SCAN+rVV10", "program": "dft", "energy_above_hull_meV_per_atom": 95, "magnetic_order": "none"}, "notes_on_the_results": {"notes": ["By Löwdin's projections, Sb1's p orbital along the axis of Vzz holds 1.40 electrons, and the two across it 1.29 each on average; Sb2's p orbital along the axis of Vzz holds 1.18 electrons, and the two across it 1.35 each on average. These counts move charge from anions to cations, so they compare only between sites with like neighbours, and to about 0.03 electron. In our tests an imbalance of under 0.2 electron followed the gradient poorly.", "At Sr1, Sr2 and Ag, a coarser mesh of k-points may change the gradient by up to a quarter, or by 0.04 × 10²¹ V/m² where it is small.", "Where the asymmetry is near 1, Vzz's sign and axis say little."]}, "run_times": {"this_property": ["r²SCAN+rVV10 single point with electric field gradients, 2 runs (16 atoms): 22 s (192 k-points) and 32 s (480 k-points) on 16 vCPUs (Intel Xeon).", "r²SCAN+rVV10 single point (16 atoms, 192 k-points): 41 s on 16 vCPUs (Intel Xeon).", "Together these used 25 vCPU-minutes."]}}